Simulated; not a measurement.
{"formula": "CuInS2", "space_group": "R3m", "property": "plasma frequency and Fermi velocity", "method": {"name": "r²SCAN", "program": "The DFT code and BoltzTraP2 26.3.1", "known_error": "In our tests on 28 metals, its plasma frequencies missed the measured ones by 13% in the median and were mostly too high, most of all in the magnets Fe and FeSn, at 1.7 and 2.6 times the measured."}, "notes": ["BoltzTraP2 interpolated the bands from 1794 irreducible k-points. The sums over the Fermi surface are at 300 K, without spin–orbit coupling. The plasma frequency is Drude's, unscreened. All electrons are taken to have one mean free path λ, which isn't calculated. Correlations that make electrons heavier are left out.", "The remaining notes are on the crystal's structure and ground state.", "r²SCAN puts Cu's and Ag's filled d levels too high, so such a compound's gap is typically 0.6 to 1.1 eV too narrow, and can close."], "caution": "Some of these results are doubtful; see the notes after them.", "structure": {"cell": {"a": 3.919, "c": 19.175}, "sites": [["Cu", "3a", 0, 0, 0], ["In", "3a", 0, 0, 0.4809], ["S", "3a", 0, 0, 0.3557], ["S", "3a", 0, 0, 0.8745]], "relaxed_in": "r²SCAN", "starting_structure": "a calculated one from the Alexandria database"}, "values": {"plasma_frequency_eV": 0.61, "rms_fermi_velocity_1e5_m_per_s": 1.75, "resistivity_times_mean_free_path_1e-16_ohm_m2": 271, "lowest_plasma_frequency_eV": 0.46, "highest_plasma_frequency_eV": 0.67, "resistivity_times_mean_free_path_along_best_axis_1e-16_ohm_m2": 218, "resistivity_times_mean_free_path_along_worst_axis_1e-16_ohm_m2": 525}, "ground_state": {"method": "r²SCAN", "program": "dft", "energy_above_hull_meV_per_atom": 73, "magnetic_order": "none"}, "notes_on_the_results": {"notes": ["The plasma frequency is 0.67 eV in the ab plane and 0.46 along c, with a root mean square of 0.61. On their own k-mesh, these sums have 0.098 states per eV and atom at the Fermi level.", "The resistivity times λ is 218 × 10⁻¹⁶ Ω m² in the ab plane and 525 along c, with a harmonic mean of 271.", "In this method it has few carriers, whose number rests on a slight overlap of the bands, so these figures are only rough.", "The remaining notes are on the crystal's structure and ground state.", "The crystal lies 73 meV per atom above another structure of this formula, a measured one (COD 9009929) in space group I-42d."]}, "run_times": {"this_property": ["r²SCAN single point with band energies, 5 runs (4 atoms, 500 k-points): from 14 s (bands at 98 k-points) to 17 s (bands at 266 k-points) on 4 vCPUs (AMD EPYC), summing to 73 s.", "r²SCAN single point with band energies, 2 runs (4 atoms, 500 k-points): 8 s (bands at 663 k-points) and 21 s (bands at 1,794 k-points) on 16 vCPUs (AMD EPYC).", "BoltzTraP2, band interpolation and Boltzmann transport, 4 runs (4 atoms, 3 bands): from 3 s (98 irreducible k-points) to 17 s (1,794 irreducible k-points) on 4 vCPUs (Intel Xeon), summing to 27 s.", "Together these used 14 vCPU-minutes."]}}